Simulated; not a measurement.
{"formula": "CdBeSe2", "space_group": "Pna2_1", "property": "point defect", "of": {"defect": "interstitial Se"}, "method": {"name": "HSE06 supercell at one k-point, with the atoms held where r²SCAN left them after a search in PBEsol, and corrected for its size", "program": "VASP 6.6.1, with our DFT code for the band gap and the permittivities, and pydefect 0.10.1 for the correction"}, "notes": ["Charges from +2 to −2 were calculated, in a supercell of 64 atoms whose images lie 12.4 Å apart. There, at one mean-value k-point, away from Γ, VASP relaxed 16 defect structures with PBEsol, and then, with r²SCAN, the best at each charge that the defect held. A relaxation stops, often at its first step in the second functional, once it is predicted to gain under 4 meV more in the first or 8 meV in the second, and that gain is counted. One that runs out of steps may have up to 50 meV left. The size correction (after Kumagai and Oba) uses a static permittivity of 9.0 to 9.7 by axis.", "VASP then ran HSE06 on six of the defect's structures and on the perfect cell, with the atoms held. Those are the states that were stable in r²SCAN or might become so, and the hybrid hasn't tested any other charge. The valence-band top is the perfect cell's highest level, moved by r²SCAN's step from its k-point to the true top, and the gap of 2.8 eV is HSE06's by our DFT code.", "Each charge's spin was chosen at a k-point that splits degenerate levels, and in PBEsol unless another came close there, so a higher one may be the true one. Only its likeliest places were calculated, so a lower one may have been missed. Only the nearest neighbours are listed, so longer bonds may be left out.", "The remaining notes are on the crystal's structure and ground state.", "The gap in r²SCAN is typically 20 to 30% too narrow, by our tests."], "caution": "Some of these results are doubtful; see the notes after them.", "values": {"host_band_gap_eV": 2.81, "stable_charges": [2, 1, 0, -2], "transition_levels": [{"charges": "+2/+1", "above_valence_band_eV": 0.36, "below_conduction_band_eV": 2.45}, {"charges": "+1/0", "above_valence_band_eV": 0.47, "below_conduction_band_eV": 2.34}, {"charges": "0/-2", "above_valence_band_eV": 2.71, "below_conduction_band_eV": 0.1}]}, "structure": {"cell": {"a": 6.785, "b": 8.032, "c": 6.525}, "sites": [["Cd", "4a", 0.0887, 0.1227, 0], ["Be", "4a", 0.0719, 0.6258, 0.0014], ["Se", "4a", 0.0534, 0.5982, 0.6575], ["Se", "4a", 0.109, 0.1518, 0.5961]], "relaxed_in": "r²SCAN", "starting_structure": "a calculated one from the Alexandria database"}, "ground_state": {"method": "r²SCAN", "program": "our DFT code", "energy_above_hull_meV_per_atom": 26, "magnetic_order": "none"}, "notes_on_the_results": {"notes": ["As the Fermi level rises through the gap, the defect's charge goes from +2 to +1, then 0, then −2. (+2/+1) lies 0.36 eV above the valence-band top and 2.45 eV below the conduction-band bottom. (+1/0) lies 0.47 eV above the valence-band top and 2.34 eV below the conduction-band bottom. (0/−2) lies 2.71 eV above the valence-band top and 0.10 eV below the conduction-band bottom. It takes more than one electron at once (negative U), and there the charge −1 lies 0.28 eV higher.", "Counting from the valence-band top, the study from r²SCAN's energies, in the same gap, has (+2/+1) at 0.28 eV; (+1/0) at 0.52 eV; (0/−2) at 2.67 eV.", "At a charge of −2, it has 1 Be at 2.19 Å and 2 Cd at 2.51 to 2.60 Å, and one Se atom has moved 1.4 Å away from it. At a charge of 0, it has 1 Be at 2.12 Å, 1 Se at 2.34 Å and 1 Cd at 2.98 Å, and one Se atom has moved 1.1 Å away from it. At a charge of +1, with one unpaired electron and 52% of the atoms' spin on one Se, it has 1 Se at 2.34 Å and 1 Cd at 2.62 Å, and one Se atom has moved 0.9 Å away from it. At a charge of +2, it has 2 Se at 2.41 Å, 1 Be at 2.77 Å and 1 Cd at 2.79 Å, and one Se atom has moved 0.9 Å away from it.", "That near the conduction-band bottom, and at so high a charge, (0/−2) may not lie in the gap at all, given the error of the correction for the cell's size.", "The charge +1 is stable by only 0.05 eV, which is within this method's error, so it may not be stable at all. HSE06 often makes so wide a gap too narrow, by a few tenths of an eV or, in the widest, by over 2 eV, so levels may lie further from one edge or both than is given, and one just inside the true gap may be missed."], "on_the_method": {"known_error": "This sort of defect wasn't checked systematically, but donors' levels deeper than 0.1 eV were 0.3 eV from measured ones on average, and anion vacancies' 0.5 eV."}}, "run_times": {"this_property": ["Our DFT code, r²SCAN single point (16 atoms, 36 k-points): 16 s on 4 vCPUs (AMD EPYC).", "Our DFT code, HSE06 single point (16 atoms, 36 k-points): 1.8 min on 16 vCPUs (AMD EPYC).", "Our DFT code, r²SCAN single point with band energies (16 atoms, 54 k-points, bands at 4 k-points): 22 s on 4 vCPUs (AMD EPYC).", "Our DFT code, r²SCAN DFPT Γ-point phonons, permittivity and Born charges with their ground state (16 atoms, 48 k-points, further k-points of its own for the field's response): 2.9 min on 16 vCPUs (AMD EPYC).", "pydefect, finite-size charge corrections, 27 runs: 1 to 3 s each on 4 vCPUs (AMD EPYC), summing to 53 s.", "Its runs, timed or not, include those on the perfect crystal, and the semilocal search for the defect's structures."]}}